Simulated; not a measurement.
{"material": "amorphous Zn₀.₈Al₀.₂O₁.₁ on GaN", "family": "amorphous insulators on GaN and silicon carbide", "design": {"channel": "GaN", "host": "Zn", "guest": "Al", "share": 0.2, "nitrogen": 0}, "what": "one periodic stack of amorphous Zn₀.₈Al₀.₂O₁.₁ and GaN(0001), with two interfaces", "formula": "Al14Ga120Zn56H18N120O86", "method": "Quenched from the melt with the learned potential PET-MAD, and partly relaxed in r²SCAN with the channel's inner planes held. The barriers use this stack's line-up, HSE06 edges for the channel, and dielectric-dependent PBE0 edges for the vibrating glass. The channel is two mirrored halves, whose backs are capped with hydrogen and face each other across a gap.", "check_against_measurements": {"summary": "Barriers for holes were compared with 18 photoemission values from three groups, mostly of simple oxides on GaN. A change of insulator within one group's values was 0.63 eV off, against 1.03 eV for predicting no change, but among the metal oxides alone it was hardly better than predicting no change. Barriers for electrons failed the same check (1.6 eV off, no better than no change), and oxynitrides, the interface's own dipole and the other properties are unchecked.", "properties": {"barrier for holes": {"bar": "missed, with an error in a change of 0.63 eV, where 0.5 was allowed and predicting no change gives 1.03", "least_change_taken_as_resolved": "0.65 eV"}}, "failed": {"barrier for electrons": "an error in a change of 1.63 eV, against a bar of 0.50 and 1.60 for predicting no change"}}, "known_limit": "Against 12 measured cases on GaN and SiC, ten of this method's conduction edges were within about 0.8 eV, as often high as low. MgO's was about 3 eV too low, and that of an oxide of Al and Ti 1.5 eV too high. So a change in the barrier for electrons between insulators was no better than predicting none.", "caveats": ["By our own rule, a cell is partly crystallised if its cations' strongest Bragg peak is over half a perfect crystal's. Glassy ones have 0.15 to 0.4 of it, and some lie between.", "The hybrid's gaps of these glasses can miss those of real films by about 2 eV either way. Silica's is 9.9 eV against a measured 8.9 (Afanas'ev and Stesmans, 2000), and MgO's barriers on GaN are 2.3 eV for holes and 0.1 for electrons, against a measured 1.2 and 2.8 (Supardan and colleagues, 2019)."], "against_photoemission": "This very pair wasn't compared. In the check's ZnO on GaN, the barrier for holes is 0.71 eV below one group's measured value. This design may miss by another amount.", "quench_ps": 14.4, "partly_crystallised": false, "strongest_bragg_peak_of_the_cations": 0.198, "barriers_ev": {"electrons": -0.221, "holes": 0.99}, "r2scan_gap_at_one_k_point_ev": 1.933, "largest_force_left_ev_angstrom": 0.13, "structure_from_learned_potential": {"lattice_angstrom": [[9.567, 5.524, 0.0], [-9.567, 5.524, 0.0], [0.0, 0.0, 49.932]], "sites_fractional": [["Ga", 0.998, 0.5018, 0.5618], ["Ga", 0.1691, 0.8357, 0.5624], ["Ga", 0.0001, 0.0027, 0.5638], ["Ga", 0.1668, 0.3333, 0.562], ["Ga", 0.3276, 0.6647, 0.5632], ["Ga", 0.3342, 0.176, 0.5613], ["Ga", 0.4999, 0.5063, 0.5612], ["Ga", 0.6681, 0.833, 0.5604], ["Ga", 0.498, 0.0009, 0.5625], ["Ga", 0.6666, 0.3391, 0.5609], ["Ga", 0.8343, 0.668, 0.5611], ["Ga", 0.8301, 0.1679, 0.5639], ["N", 0.1642, 0.6682, 0.549], ["N", 0.3338, 0.0058, 0.5497], ["N", 0.1647, 0.1675, 0.549], ["N", 0.3312, 0.5018, 0.5487], ["N", 0.497, 0.8329, 0.55], ["N", 0.501, 0.3399, 0.5487], ["N", 0.668, 0.6666, 0.5482], ["N", 0.8343, 0.0041, 0.5498], ["N", 0.6644, 0.1686, 0.5497], ["N", 0.8336, 0.5015, 0.5481], ["N", 0.0016, 0.8365, 0.5496], ["N", 0.9983, 0.3329, 0.5503], ["Ga", 0.1664, 0.6669, 0.5101], ["Ga", 0.3334, 0.0007, 0.5103], ["Ga", 0.1659, 0.1664, 0.51], ["Ga", 0.3328, 0.5004, 0.51], ["Ga", 0.499, 0.833, 0.5104], ["Ga", 0.5002, 0.3343, 0.5097], ["Ga", 0.6669, 0.6662, 0.5095], ["Ga", 0.8344, 0.0013, 0.5105], ["Ga", 0.6666, 0.1667, 0.5103], ["Ga", 0.8337, 0.5003, 0.5095], ["Ga", 0.0006, 0.8342, 0.5104], ["Ga", 0.9996, 0.3329, 0.5106], ["N", 0.0, 0.5, 0.4971], ["N", 0.1667, 0.8333, 0.4971], ["N", 0.0, 0.0, 0.4971], ["N", 0.1667, 0.3333, 0.4971], ["N", 0.3333, 0.6667, 0.4971], ["N", 0.3333, 0.1667, 0.4971], ["N", 0.5, 0.5, 0.4971], ["N", 0.6667, 0.8333, 0.4971], ["N", 0.5, 0.0, 0.4971], ["N", 0.6667, 0.3333, 0.4971], ["N", 0.8333, 0.6667, 0.4971], ["N", 0.8333, 0.1667, 0.4971], ["Ga", 0.0, 0.5, 0.4579], ["Ga", 0.1667, 0.8333, 0.4579], ["Ga", 0.0, 0.0, 0.4579], ["Ga", 0.1667, 0.3333, 0.4579], ["Ga", 0.3333, 0.6667, 0.4579], ["Ga", 0.3333, 0.1667, 0.4579], ["Ga", 0.5, 0.5, 0.4579], ["Ga", 0.6667, 0.8333, 0.4579], ["Ga", 0.5, 0.0, 0.4579], ["Ga", 0.6667, 0.3333, 0.4579], ["Ga", 0.8333, 0.6667, 0.4579], ["Ga", 0.8333, 0.1667, 0.4579], ["N", 0.1667, 0.6667, 0.4451], ["N", 0.3333, 1.0, 0.4451], ["N", 0.1667, 0.1667, 0.4451], ["N", 0.3333, 0.5, 0.4451], ["N", 0.5, 0.8333, 0.4451], ["N", 0.5, 0.3333, 0.4451], ["N", 0.6667, 0.6667, 0.4451], ["N", 0.8333, 1.0, 0.4451], ["N", 0.6667, 0.1667, 0.4451], ["N", 0.8333, 0.5, 0.4451], ["N", 0.0, 0.8333, 0.4451], ["N", 1.0, 0.3333, 0.4451], ["Ga", 0.1667, 0.6667, 0.4059], ["Ga", 0.3333, 1.0, 0.4059], ["Ga", 0.1667, 0.1667, 0.4059], ["Ga", 0.3333, 0.5, 0.4059], ["Ga", 0.5, 0.8333, 0.4059], ["Ga", 0.5, 0.3333, 0.4059], ["Ga", 0.6667, 0.6667, 0.4059], ["Ga", 0.8333, 1.0, 0.4059], ["Ga", 0.6667, 0.1667, 0.4059], ["Ga", 0.8333, 0.5, 0.4059], ["Ga", 0.0, 0.8333, 0.4059], ["Ga", 1.0, 0.3333, 0.4059], ["N", 0.0, 0.5, 0.3931], ["N", 0.1667, 0.8333, 0.3931], ["N", 0.0, 0.0, 0.3931], ["N", 0.1667, 0.3333, 0.3931], ["N", 0.3333, 0.6667, 0.3931], ["N", 0.3333, 0.1667, 0.3931], ["N", 0.5, 0.5, 0.3931], ["N", 0.6667, 0.8333, 0.3931], ["N", 0.5, 0.0, 0.3931], ["N", 0.6667, 0.3333, 0.3931], ["N", 0.8333, 0.6667, 0.3931], ["N", 0.8333, 0.1667, 0.3931], ["Ga", 0.0, 0.5, 0.3539], ["Ga", 0.1667, 0.8333, 0.3539], ["Ga", 0.0, 0.0, 0.3539], ["Ga", 0.1667, 0.3333, 0.3539], ["Ga", 0.3333, 0.6667, 0.3539], ["Ga", 0.3333, 0.1667, 0.3539], ["Ga", 0.5, 0.5, 0.3539], ["Ga", 0.6667, 0.8333, 0.3539], ["Ga", 0.5, 0.0, 0.3539], ["Ga", 0.6667, 0.3333, 0.3539], ["Ga", 0.8333, 0.6667, 0.3539], ["Ga", 0.8333, 0.1667, 0.3539], ["N", 0.1667, 0.6667, 0.341], ["N", 0.3333, 1.0, 0.341], ["N", 0.1667, 0.1667, 0.341], ["N", 0.3333, 0.5, 0.341], ["N", 0.5, 0.8333, 0.341], ["N", 0.5, 0.3333, 0.341], ["N", 0.6667, 0.6667, 0.341], ["N", 0.8333, 1.0, 0.341], ["N", 0.6667, 0.1667, 0.341], ["N", 0.8333, 0.5, 0.341], ["N", 0.0, 0.8333, 0.341], ["N", 1.0, 0.3333, 0.341], ["H", 0.3333, 1.0, 0.3206], ["H", 0.1667, 0.1667, 0.3206], ["H", 0.3333, 0.5, 0.3206], ["H", 0.5, 0.8333, 0.3206], ["H", 0.6667, 0.6667, 0.3206], ["H", 0.6667, 0.1667, 0.3206], ["H", 0.8333, 0.5, 0.3206], ["H", 0.0, 0.8333, 0.3206], ["H", 1.0, 0.3333, 0.3206], ["Ga", 0.0054, 0.5025, 0.0011], ["Ga", 0.1666, 0.8332, 0.0016], ["Ga", 0.997, 0.9955, 0.9997], ["Ga", 0.1626, 0.3252, 0.9993], ["Ga", 0.3312, 0.664, 0.0006], ["Ga", 0.3342, 0.1662, 0.9984], ["Ga", 0.5018, 0.498, 0.9984], ["Ga", 0.664, 0.8321, 0.9975], ["Ga", 0.5009, 0.0015, 0.0018], ["Ga", 0.6698, 0.3327, 0.0003], ["Ga", 0.8311, 0.6638, 0.9989], ["Ga", 0.8348, 0.1656, 0.0021], ["N", 0.1697, 0.6677, 0.0142], ["N", 0.3343, 0.0019, 0.0132], ["N", 0.1658, 0.1618, 0.0125], ["N", 0.3316, 0.4952, 0.0113], ["N", 0.4986, 0.8309, 0.0122], ["N", 0.5019, 0.3324, 0.012], ["N", 0.6649, 0.6664, 0.0118], ["N", 0.8296, 0.9956, 0.013], ["N", 0.6689, 0.1675, 0.0138], ["N", 0.8354, 0.5002, 0.0126], ["N", 0.9967, 0.83, 0.0126], ["N", 0.002, 0.3334, 0.0131], ["Ga", 0.1674, 0.6669, 0.0526], ["Ga", 0.3335, 0.0009, 0.0521], ["Ga", 0.1668, 0.1658, 0.0516], ["Ga", 0.3333, 0.499, 0.0513], ["Ga", 0.5005, 0.8328, 0.0517], ["Ga", 0.5001, 0.3332, 0.0514], ["Ga", 0.6664, 0.6669, 0.0512], ["Ga", 0.8324, 0.9985, 0.0519], ["Ga", 0.6672, 0.1673, 0.0526], ["Ga", 0.8336, 0.5004, 0.0518], ["Ga", 0.999, 0.8328, 0.0518], ["Ga", 0.0009, 0.3337, 0.0522], ["N", 0.0, 0.5, 0.0648], ["N", 0.1667, 0.8333, 0.0648], ["N", 0.0, 0.0, 0.0648], ["N", 0.1667, 0.3333, 0.0648], ["N", 0.3333, 0.6667, 0.0648], ["N", 0.3333, 0.1667, 0.0648], ["N", 0.5, 0.5, 0.0648], ["N", 0.6667, 0.8333, 0.0648], ["N", 0.5, 0.0, 0.0648], ["N", 0.6667, 0.3333, 0.0648], ["N", 0.8333, 0.6667, 0.0648], ["N", 0.8333, 0.1667, 0.0648], ["Ga", 0.0, 0.5, 0.104], ["Ga", 0.1667, 0.8333, 0.104], ["Ga", 0.0, 0.0, 0.104], ["Ga", 0.1667, 0.3333, 0.104], ["Ga", 0.3333, 0.6667, 0.104], ["Ga", 0.3333, 0.1667, 0.104], ["Ga", 0.5, 0.5, 0.104], ["Ga", 0.6667, 0.8333, 0.104], ["Ga", 0.5, 0.0, 0.104], ["Ga", 0.6667, 0.3333, 0.104], ["Ga", 0.8333, 0.6667, 0.104], ["Ga", 0.8333, 0.1667, 0.104], ["N", 0.1667, 0.6667, 0.1168], ["N", 0.3333, 1.0, 0.1168], ["N", 0.1667, 0.1667, 0.1168], ["N", 0.3333, 0.5, 0.1168], ["N", 0.5, 0.8333, 0.1168], ["N", 0.5, 0.3333, 0.1168], ["N", 0.6667, 0.6667, 0.1168], ["N", 0.8333, 1.0, 0.1168], ["N", 0.6667, 0.1667, 0.1168], ["N", 0.8333, 0.5, 0.1168], ["N", 0.0, 0.8333, 0.1168], ["N", 1.0, 0.3333, 0.1168], ["Ga", 0.1667, 0.6667, 0.156], ["Ga", 0.3333, 1.0, 0.156], ["Ga", 0.1667, 0.1667, 0.156], ["Ga", 0.3333, 0.5, 0.156], ["Ga", 0.5, 0.8333, 0.156], ["Ga", 0.5, 0.3333, 0.156], ["Ga", 0.6667, 0.6667, 0.156], ["Ga", 0.8333, 1.0, 0.156], ["Ga", 0.6667, 0.1667, 0.156], ["Ga", 0.8333, 0.5, 0.156], ["Ga", 0.0, 0.8333, 0.156], ["Ga", 1.0, 0.3333, 0.156], ["N", 0.0, 0.5, 0.1689], ["N", 0.1667, 0.8333, 0.1689], ["N", 0.0, 0.0, 0.1689], ["N", 0.1667, 0.3333, 0.1689], ["N", 0.3333, 0.6667, 0.1689], ["N", 0.3333, 0.1667, 0.1689], ["N", 0.5, 0.5, 0.1689], ["N", 0.6667, 0.8333, 0.1689], ["N", 0.5, 0.0, 0.1689], ["N", 0.6667, 0.3333, 0.1689], ["N", 0.8333, 0.6667, 0.1689], ["N", 0.8333, 0.1667, 0.1689], ["Ga", 0.0, 0.5, 0.2081], ["Ga", 0.1667, 0.8333, 0.2081], ["Ga", 0.0, 0.0, 0.2081], ["Ga", 0.1667, 0.3333, 0.2081], ["Ga", 0.3333, 0.6667, 0.2081], ["Ga", 0.3333, 0.1667, 0.2081], ["Ga", 0.5, 0.5, 0.2081], ["Ga", 0.6667, 0.8333, 0.2081], ["Ga", 0.5, 0.0, 0.2081], ["Ga", 0.6667, 0.3333, 0.2081], ["Ga", 0.8333, 0.6667, 0.2081], ["Ga", 0.8333, 0.1667, 0.2081], ["N", 0.1667, 0.6667, 0.2209], ["N", 0.3333, 1.0, 0.2209], ["N", 0.1667, 0.1667, 0.2209], ["N", 0.3333, 0.5, 0.2209], ["N", 0.5, 0.8333, 0.2209], ["N", 0.5, 0.3333, 0.2209], ["N", 0.6667, 0.6667, 0.2209], ["N", 0.8333, 1.0, 0.2209], ["N", 0.6667, 0.1667, 0.2209], ["N", 0.8333, 0.5, 0.2209], ["N", 0.0, 0.8333, 0.2209], ["N", 1.0, 0.3333, 0.2209], ["H", 0.3333, 1.0, 0.2413], ["H", 0.1667, 0.1667, 0.2413], ["H", 0.3333, 0.5, 0.2413], ["H", 0.5, 0.8333, 0.2413], ["H", 0.6667, 0.6667, 0.2413], ["H", 0.6667, 0.1667, 0.2413], ["H", 0.8333, 0.5, 0.2413], ["H", 0.0, 0.8333, 0.2413], ["H", 1.0, 0.3333, 0.2413], ["O", 0.642, 0.6938, 0.7538], ["Zn", 0.6701, 0.7197, 0.7143], ["Zn", 0.7336, 0.0017, 0.6836], ["Zn", 0.9822, 0.3516, 0.8494], ["Al", 0.7851, 0.5277, 0.8301], ["Zn", 0.7139, 0.7277, 0.8772], ["Zn", 0.3268, 0.5068, 0.8843], ["O", 0.0985, 0.6593, 0.9167], ["Al", 0.9787, 0.1511, 0.9497], ["Zn", 0.8167, 0.8188, 0.9451], ["Zn", 0.9953, 0.0675, 0.6974], ["O", 0.1761, 0.8293, 0.9654], ["O", 0.3431, 0.854, 0.926], ["O", 0.3366, 0.1589, 0.9616], ["O", 0.8281, 0.255, 0.8728], ["O", 0.6968, 0.2211, 0.651], ["O", 0.3357, 0.702, 0.883], ["O", 0.8144, 0.0328, 0.6469], ["O", 0.5397, 0.9573, 0.6854], ["Zn", 0.1434, 0.2967, 0.7407], ["O", 0.6498, 0.8261, 0.9599], ["O", 0.3511, 0.2132, 0.5985], ["Zn", 0.6467, 0.8572, 0.7697], ["Zn", 0.5035, 0.1, 0.6688], ["O", 0.8508, 0.5019, 0.6478], ["Zn", 0.0911, 0.7473, 0.7576], ["Zn", 0.318, 0.5654, 0.7129], ["Zn", 0.8109, 0.7462, 0.666], ["O", 0.9854, 0.1861, 0.8296], ["Zn", 0.2827, 0.6306, 0.8434], ["Zn", 0.7526, 0.6005, 0.7642], ["O", 0.3108, 0.4912, 0.7513], ["Zn", 0.3121, 0.9274, 0.8354], ["O", 0.1414, 0.2955, 0.962], ["O", 0.5073, 0.7884, 0.6339], ["O", 0.4875, 0.483, 0.9613], ["O", 0.6782, 0.1399, 0.9178], ["O", 0.3561, 0.3955, 0.6475], ["O", 0.4815, 0.5153, 0.5987], ["Zn", 0.5063, 0.8671, 0.8699], ["O", 0.4062, 0.8133, 0.8336], ["Zn", 0.2628, 0.0457, 0.7283], ["O", 0.0141, 0.9934, 0.6], ["Zn", 0.9333, 0.1172, 0.7925], ["O", 0.3195, 0.6592, 0.9618], ["O", 0.8889, 0.1707, 0.7009], ["O", 0.1188, 0.1024, 0.7293], ["O", 0.1913, 0.4471, 0.8532], ["O", 0.1196, 0.6108, 0.7728], ["O", 0.7961, 0.1524, 0.6008], ["O", 0.4592, 0.0668, 0.8094], ["Zn", 0.6359, 0.489, 0.9411], ["O", 0.8387, 0.1702, 0.9642], ["Zn", 0.6782, 0.9583, 0.6176], ["Al", 0.2092, 0.754, 0.6959], ["O", 0.9258, 0.7272, 0.7413], ["O", 0.3371, 0.0048, 0.6486], ["Zn", 0.7152, 0.3037, 0.8948], ["Al", 0.3616, 0.1243, 0.8844], ["O", 0.3167, 0.7445, 0.7218], ["O", 0.6478, 0.6391, 0.6441], ["O", 0.4513, 0.8459, 0.7746], ["O", 0.5263, 0.2783, 0.8909], ["O", 0.6047, 0.3991, 0.837], ["O", 0.6982, 0.9116, 0.8714], ["Zn", 0.5294, 0.4953, 0.6701], ["Zn", 0.6371, 0.1842, 0.613], ["O", 0.0071, 0.9829, 0.8585], ["O", 0.4878, 0.6333, 0.6933], ["Al", 0.5087, 0.3888, 0.8667], ["O", 0.7307, 0.969, 0.8041], ["O", 0.8176, 0.8842, 0.6958], ["O", 0.6766, 0.811, 0.5964], ["Zn", 0.3223, 0.4948, 0.9475], ["Zn", 0.155, 0.1817, 0.8399], ["O", 0.9844, 0.9734, 0.7834], ["O", 0.2318, 0.073, 0.9096], ["O", 0.3037, 0.4001, 0.9152], ["Zn", 0.0074, 0.82, 0.6123], ["O", 0.6955, 0.327, 0.963], ["Zn", 0.0489, 0.562, 0.6586], ["Al", 0.5659, 0.6749, 0.6184], ["Zn", 0.1397, 0.475, 0.6131], ["Zn", 0.8733, 0.5029, 0.9473], ["Zn", 0.3338, 0.8036, 0.6231], ["O", 0.9775, 0.2389, 0.7619], ["O", 0.1588, 0.3885, 0.704], ["Zn", 0.9865, 0.5401, 0.799], ["O", 0.2948, 0.6459, 0.5995], ["O", 0.3373, 0.2316, 0.8588], ["Al", 0.6834, 0.1666, 0.9515], ["O", 0.3672, 0.9714, 0.8742], ["O", 0.1263, 0.8774, 0.8216], ["O", 0.851, 0.6537, 0.5979], ["Zn", 0.4789, 0.4929, 0.7512], ["Al", 0.7245, 0.3707, 0.6706], ["Zn", 0.1848, 0.3289, 0.6673], ["O", 0.1893, 0.8494, 0.6], ["O", 0.0354, 0.5348, 0.9647], ["Zn", 0.3138, 0.9946, 0.9446], ["Zn", 0.4962, 0.8481, 0.9462], ["O", 0.184, 0.3366, 0.5993], ["Zn", 0.2812, 0.2403, 0.9336], ["Zn", 0.4939, 0.9376, 0.7242], ["O", 0.5286, 0.0233, 0.9651], ["O", 0.2482, 0.7163, 0.6626], ["Zn", 0.9763, 0.9237, 0.7463], ["O", 0.0542, 0.3891, 0.649], ["Zn", 0.0256, 0.9961, 0.8987], ["Zn", 0.4432, 0.2304, 0.8193], ["Al", 0.3425, 0.3568, 0.6132], ["Zn", 0.9729, 0.3754, 0.7014], ["Zn", 0.8743, 0.5919, 0.7104], ["Zn", 0.979, 0.0253, 0.6361], ["O", 0.9791, 0.4886, 0.5992], ["O", 0.9913, 0.85, 0.6498], ["O", 0.211, 0.945, 0.7665], ["O", 0.0961, 0.7819, 0.8748], ["Zn", 0.5876, 0.2983, 0.7208], ["O", 0.8241, 0.5747, 0.7962], ["Zn", 0.3078, 0.6642, 0.7631], ["Al", 0.0123, 0.8278, 0.85], ["O", 0.7209, 0.5923, 0.6933], ["Al", 0.2401, 0.7876, 0.8946], ["O", 0.5297, 0.5524, 0.875], ["O", 0.4595, 0.0984, 0.735], ["O", 0.546, 0.2998, 0.6813], ["O", 0.8353, 0.6829, 0.8501], ["Al", 0.1791, 0.6907, 0.9482], ["O", 0.196, 0.9033, 0.7009], ["O", 0.6694, 0.9675, 0.7381], ["O", 0.2538, 0.1658, 0.8069], ["Zn", 0.5496, 0.9451, 0.8093], ["O", 0.0447, 0.597, 0.6985], ["O", 0.6818, 0.3606, 0.5983], ["O", 0.1119, 0.1255, 0.6659], ["O", 0.8116, 0.6472, 0.9618], ["Al", 0.8354, 0.5014, 0.6121], ["O", 0.8601, 0.7995, 0.9071], ["O", 0.5975, 0.4218, 0.7487], ["Zn", 0.3243, 0.0422, 0.6123], ["Zn", 0.4588, 0.7626, 0.6708], ["O", 0.7933, 0.3768, 0.7036], ["O", 0.772, 0.4891, 0.9147], ["Zn", 0.4162, 0.0098, 0.7714], ["Zn", 0.8067, 0.1066, 0.8957], ["O", 0.9676, 0.9954, 0.9631], ["Zn", 0.8331, 0.0076, 0.8425], ["Zn", 0.9377, 0.6703, 0.9015], ["Zn", 0.1717, 0.9787, 0.6669], ["O", 0.4888, 0.0058, 0.6002], ["Zn", 0.8792, 0.2284, 0.6389], ["Al", 0.1444, 0.9955, 0.7949], ["O", 0.9176, 0.4768, 0.8332], ["Zn", 0.8333, 0.1344, 0.7382], ["O", 0.9604, 0.1138, 0.9155]]}, "structure_after_r2scan": {"lattice_angstrom": [[9.567, 5.524, 0.0], [-9.567, 5.524, 0.0], [0.0, 0.0, 49.932]], "sites_fractional": [["Ga", 0.0001, 0.5024, 0.5618], ["Ga", 0.1707, 0.8367, 0.5625], ["Ga", 0.0019, 0.0033, 0.5637], ["Ga", 0.1691, 0.3345, 0.5622], ["Ga", 0.33, 0.6667, 0.5633], ["Ga", 0.3359, 0.1768, 0.5614], ["Ga", 0.502, 0.5076, 0.5613], ["Ga", 0.6702, 0.8338, 0.5604], ["Ga", 0.4997, 0.0019, 0.5624], ["Ga", 0.6685, 0.3399, 0.5612], ["Ga", 0.8363, 0.6682, 0.5612], ["Ga", 0.8322, 0.1684, 0.5637], ["N", 0.1661, 0.6691, 0.5491], ["N", 0.3355, 0.007, 0.5496], ["N", 0.1666, 0.1686, 0.5491], ["N", 0.3333, 0.5032, 0.5489], ["N", 0.4994, 0.8341, 0.55], ["N", 0.503, 0.3409, 0.5489], ["N", 0.6701, 0.6672, 0.5482], ["N", 0.8362, 0.0047, 0.5497], ["N", 0.6665, 0.1698, 0.5497], ["N", 0.8355, 0.5019, 0.5481], ["N", 0.0029, 0.837, 0.5496], ["N", 0.0006, 0.3338, 0.5503], ["Ga", 0.1666, 0.6671, 0.5102], ["Ga", 0.3335, 0.0009, 0.5103], ["Ga", 0.1662, 0.1666, 0.5101], ["Ga", 0.333, 0.5006, 0.5101], ["Ga", 0.4992, 0.8331, 0.5104], ["Ga", 0.5006, 0.3345, 0.5098], ["Ga", 0.6672, 0.6662, 0.5095], ["Ga", 0.8347, 0.0014, 0.5104], ["Ga", 0.6668, 0.1669, 0.5104], ["Ga", 0.8339, 0.5004, 0.5096], ["Ga", 0.0007, 0.8342, 0.5105], ["Ga", 1.0, 0.333, 0.5106], ["N", 0.0, 0.5, 0.4971], ["N", 0.1667, 0.8333, 0.4971], ["N", 0.0, 0.0, 0.4971], ["N", 0.1667, 0.3333, 0.4971], ["N", 0.3333, 0.6667, 0.4971], ["N", 0.3333, 0.1667, 0.4971], ["N", 0.5, 0.5, 0.4971], ["N", 0.6667, 0.8333, 0.4971], ["N", 0.5, 0.0, 0.4971], ["N", 0.6667, 0.3333, 0.4971], ["N", 0.8333, 0.6667, 0.4971], ["N", 0.8333, 0.1667, 0.4971], ["Ga", 0.0, 0.5, 0.4579], ["Ga", 0.1667, 0.8333, 0.4579], ["Ga", 0.0, 0.0, 0.4579], ["Ga", 0.1667, 0.3333, 0.4579], ["Ga", 0.3333, 0.6667, 0.4579], ["Ga", 0.3333, 0.1667, 0.4579], ["Ga", 0.5, 0.5, 0.4579], ["Ga", 0.6667, 0.8333, 0.4579], ["Ga", 0.5, 0.0, 0.4579], ["Ga", 0.6667, 0.3333, 0.4579], ["Ga", 0.8333, 0.6667, 0.4579], ["Ga", 0.8333, 0.1667, 0.4579], ["N", 0.1667, 0.6667, 0.4451], ["N", 0.3333, 1.0, 0.4451], ["N", 0.1667, 0.1667, 0.4451], ["N", 0.3333, 0.5, 0.4451], ["N", 0.5, 0.8333, 0.4451], ["N", 0.5, 0.3333, 0.4451], ["N", 0.6667, 0.6667, 0.4451], ["N", 0.8333, 1.0, 0.4451], ["N", 0.6667, 0.1667, 0.4451], ["N", 0.8333, 0.5, 0.4451], ["N", 0.0, 0.8333, 0.4451], ["N", 1.0, 0.3333, 0.4451], ["Ga", 0.1667, 0.6667, 0.4059], ["Ga", 0.3333, 1.0, 0.4059], ["Ga", 0.1667, 0.1667, 0.4059], ["Ga", 0.3333, 0.5, 0.4059], ["Ga", 0.5, 0.8333, 0.4059], ["Ga", 0.5, 0.3333, 0.4059], ["Ga", 0.6667, 0.6667, 0.4059], ["Ga", 0.8333, 1.0, 0.4059], ["Ga", 0.6667, 0.1667, 0.4059], ["Ga", 0.8333, 0.5, 0.4059], ["Ga", 0.0, 0.8333, 0.4059], ["Ga", 1.0, 0.3333, 0.4059], ["N", 0.0, 0.5, 0.3931], ["N", 0.1667, 0.8333, 0.3931], ["N", 0.0, 0.0, 0.3931], ["N", 0.1667, 0.3333, 0.3931], ["N", 0.3333, 0.6667, 0.3931], ["N", 0.3333, 0.1667, 0.3931], ["N", 0.5, 0.5, 0.3931], ["N", 0.6667, 0.8333, 0.3931], ["N", 0.5, 0.0, 0.3931], ["N", 0.6667, 0.3333, 0.3931], ["N", 0.8333, 0.6667, 0.3931], ["N", 0.8333, 0.1667, 0.3931], ["Ga", 0.0, 0.5, 0.3539], ["Ga", 0.1667, 0.8333, 0.3539], ["Ga", 0.0, 0.0, 0.3539], ["Ga", 0.1667, 0.3333, 0.3539], ["Ga", 0.3333, 0.6667, 0.3539], ["Ga", 0.3333, 0.1667, 0.3539], ["Ga", 0.5, 0.5, 0.3539], ["Ga", 0.6667, 0.8333, 0.3539], ["Ga", 0.5, 0.0, 0.3539], ["Ga", 0.6667, 0.3333, 0.3539], ["Ga", 0.8333, 0.6667, 0.3539], ["Ga", 0.8333, 0.1667, 0.3539], ["N", 0.1667, 0.6667, 0.341], ["N", 0.3333, 1.0, 0.341], ["N", 0.1667, 0.1667, 0.341], ["N", 0.3333, 0.5, 0.341], ["N", 0.5, 0.8333, 0.341], ["N", 0.5, 0.3333, 0.341], ["N", 0.6667, 0.6667, 0.341], ["N", 0.8333, 1.0, 0.341], ["N", 0.6667, 0.1667, 0.341], ["N", 0.8333, 0.5, 0.341], ["N", 0.0, 0.8333, 0.341], ["N", 1.0, 0.3333, 0.341], ["H", 0.3333, 1.0, 0.3206], ["H", 0.1667, 0.1667, 0.3206], ["H", 0.3333, 0.5, 0.3206], ["H", 0.5, 0.8333, 0.3206], ["H", 0.6667, 0.6667, 0.3206], ["H", 0.6667, 0.1667, 0.3206], ["H", 0.8333, 0.5, 0.3206], ["H", 0.0, 0.8333, 0.3206], ["H", 1.0, 0.3333, 0.3206], ["Ga", 0.0047, 0.5012, 0.001], ["Ga", 0.1662, 0.8315, 0.0015], ["Ga", 0.996, 0.994, 0.9996], ["Ga", 0.1609, 0.323, 0.9991], ["Ga", 0.3301, 0.662, 0.0004], ["Ga", 0.3331, 0.1646, 0.9979], ["Ga", 0.501, 0.4969, 0.9983], ["Ga", 0.6634, 0.831, 0.9975], ["Ga", 0.4993, 0.9995, 0.0019], ["Ga", 0.6689, 0.3312, 0.0002], ["Ga", 0.8299, 0.6619, 0.9989], ["Ga", 0.8339, 0.1642, 0.002], ["N", 0.1692, 0.6661, 0.0142], ["N", 0.3333, 0.0008, 0.0131], ["N", 0.1653, 0.1605, 0.0123], ["N", 0.3304, 0.4933, 0.0112], ["N", 0.4977, 0.8293, 0.0122], ["N", 0.5009, 0.3308, 0.0118], ["N", 0.6644, 0.6655, 0.0118], ["N", 0.8291, 0.9948, 0.0129], ["N", 0.668, 0.1657, 0.0138], ["N", 0.8347, 0.4985, 0.0126], ["N", 0.9963, 0.8286, 0.0124], ["N", 0.001, 0.3321, 0.013], ["Ga", 0.1673, 0.6668, 0.0526], ["Ga", 0.3333, 0.0009, 0.052], ["Ga", 0.1668, 0.1657, 0.0515], ["Ga", 0.333, 0.4987, 0.0512], ["Ga", 0.5003, 0.8325, 0.0517], ["Ga", 0.4998, 0.3329, 0.0513], ["Ga", 0.6664, 0.6669, 0.0512], ["Ga", 0.8323, 0.9985, 0.0518], ["Ga", 0.6671, 0.1671, 0.0525], ["Ga", 0.8335, 0.5002, 0.0518], ["Ga", 0.9989, 0.8326, 0.0517], ["Ga", 0.0007, 0.3336, 0.0521], ["N", 0.0, 0.5, 0.0648], ["N", 0.1667, 0.8333, 0.0648], ["N", 0.0, 0.0, 0.0648], ["N", 0.1667, 0.3333, 0.0648], ["N", 0.3333, 0.6667, 0.0648], ["N", 0.3333, 0.1667, 0.0648], ["N", 0.5, 0.5, 0.0648], ["N", 0.6667, 0.8333, 0.0648], ["N", 0.5, 0.0, 0.0648], ["N", 0.6667, 0.3333, 0.0648], ["N", 0.8333, 0.6667, 0.0648], ["N", 0.8333, 0.1667, 0.0648], ["Ga", 0.0, 0.5, 0.104], ["Ga", 0.1667, 0.8333, 0.104], ["Ga", 0.0, 0.0, 0.104], ["Ga", 0.1667, 0.3333, 0.104], ["Ga", 0.3333, 0.6667, 0.104], ["Ga", 0.3333, 0.1667, 0.104], ["Ga", 0.5, 0.5, 0.104], ["Ga", 0.6667, 0.8333, 0.104], ["Ga", 0.5, 0.0, 0.104], ["Ga", 0.6667, 0.3333, 0.104], ["Ga", 0.8333, 0.6667, 0.104], ["Ga", 0.8333, 0.1667, 0.104], ["N", 0.1667, 0.6667, 0.1168], ["N", 0.3333, 1.0, 0.1168], ["N", 0.1667, 0.1667, 0.1168], ["N", 0.3333, 0.5, 0.1168], ["N", 0.5, 0.8333, 0.1168], ["N", 0.5, 0.3333, 0.1168], ["N", 0.6667, 0.6667, 0.1168], ["N", 0.8333, 1.0, 0.1168], ["N", 0.6667, 0.1667, 0.1168], ["N", 0.8333, 0.5, 0.1168], ["N", 0.0, 0.8333, 0.1168], ["N", 1.0, 0.3333, 0.1168], ["Ga", 0.1667, 0.6667, 0.156], ["Ga", 0.3333, 1.0, 0.156], ["Ga", 0.1667, 0.1667, 0.156], ["Ga", 0.3333, 0.5, 0.156], ["Ga", 0.5, 0.8333, 0.156], ["Ga", 0.5, 0.3333, 0.156], ["Ga", 0.6667, 0.6667, 0.156], ["Ga", 0.8333, 1.0, 0.156], ["Ga", 0.6667, 0.1667, 0.156], ["Ga", 0.8333, 0.5, 0.156], ["Ga", 0.0, 0.8333, 0.156], ["Ga", 1.0, 0.3333, 0.156], ["N", 0.0, 0.5, 0.1689], ["N", 0.1667, 0.8333, 0.1689], ["N", 0.0, 0.0, 0.1689], ["N", 0.1667, 0.3333, 0.1689], ["N", 0.3333, 0.6667, 0.1689], ["N", 0.3333, 0.1667, 0.1689], ["N", 0.5, 0.5, 0.1689], ["N", 0.6667, 0.8333, 0.1689], ["N", 0.5, 0.0, 0.1689], ["N", 0.6667, 0.3333, 0.1689], ["N", 0.8333, 0.6667, 0.1689], ["N", 0.8333, 0.1667, 0.1689], ["Ga", 0.0, 0.5, 0.2081], ["Ga", 0.1667, 0.8333, 0.2081], ["Ga", 0.0, 0.0, 0.2081], ["Ga", 0.1667, 0.3333, 0.2081], ["Ga", 0.3333, 0.6667, 0.2081], ["Ga", 0.3333, 0.1667, 0.2081], ["Ga", 0.5, 0.5, 0.2081], ["Ga", 0.6667, 0.8333, 0.2081], ["Ga", 0.5, 0.0, 0.2081], ["Ga", 0.6667, 0.3333, 0.2081], ["Ga", 0.8333, 0.6667, 0.2081], ["Ga", 0.8333, 0.1667, 0.2081], ["N", 0.1667, 0.6667, 0.2209], ["N", 0.3333, 1.0, 0.2209], ["N", 0.1667, 0.1667, 0.2209], ["N", 0.3333, 0.5, 0.2209], ["N", 0.5, 0.8333, 0.2209], ["N", 0.5, 0.3333, 0.2209], ["N", 0.6667, 0.6667, 0.2209], ["N", 0.8333, 1.0, 0.2209], ["N", 0.6667, 0.1667, 0.2209], ["N", 0.8333, 0.5, 0.2209], ["N", 0.0, 0.8333, 0.2209], ["N", 1.0, 0.3333, 0.2209], ["H", 0.3333, 1.0, 0.2413], ["H", 0.1667, 0.1667, 0.2413], ["H", 0.3333, 0.5, 0.2413], ["H", 0.5, 0.8333, 0.2413], ["H", 0.6667, 0.6667, 0.2413], ["H", 0.6667, 0.1667, 0.2413], ["H", 0.8333, 0.5, 0.2413], ["H", 0.0, 0.8333, 0.2413], ["H", 1.0, 0.3333, 0.2413], ["O", 0.6481, 0.694, 0.7545], ["Zn", 0.6805, 0.7256, 0.715], ["Zn", 0.7444, 0.0072, 0.6833], ["Zn", 0.9708, 0.3357, 0.8485], ["Al", 0.7855, 0.516, 0.8294], ["Zn", 0.7161, 0.7239, 0.8767], ["Zn", 0.3324, 0.5023, 0.8844], ["O", 0.0957, 0.6546, 0.9166], ["Al", 0.9736, 0.1449, 0.9494], ["Zn", 0.8134, 0.8133, 0.945], ["Zn", 0.0064, 0.0724, 0.6973], ["O", 0.1813, 0.8268, 0.9654], ["O", 0.3422, 0.8464, 0.9252], ["O", 0.3341, 0.1539, 0.961], ["O", 0.8272, 0.2506, 0.8741], ["O", 0.7047, 0.2198, 0.6508], ["O", 0.3249, 0.6881, 0.8817], ["O", 0.8298, 0.0395, 0.6472], ["O", 0.5498, 0.9595, 0.6857], ["Zn", 0.1488, 0.2983, 0.7411], ["O", 0.6487, 0.8247, 0.9599], ["O", 0.3543, 0.2159, 0.5987], ["Zn", 0.6516, 0.8562, 0.7705], ["Zn", 0.51, 0.0986, 0.669], ["O", 0.8571, 0.5011, 0.6481], ["Zn", 0.0941, 0.7502, 0.7598], ["Zn", 0.3268, 0.5671, 0.7134], ["Zn", 0.8201, 0.7514, 0.6664], ["O", 0.9865, 0.1844, 0.8294], ["Zn", 0.2829, 0.6168, 0.8424], ["Zn", 0.7582, 0.6, 0.7641], ["O", 0.3172, 0.4923, 0.7519], ["Zn", 0.307, 0.9175, 0.8352], ["O", 0.1368, 0.2898, 0.9618], ["O", 0.5183, 0.7927, 0.6342], ["O", 0.4864, 0.4812, 0.9613], ["O", 0.6694, 0.1294, 0.9179], ["O", 0.3655, 0.4023, 0.6477], ["O", 0.4872, 0.5186, 0.5988], ["Zn", 0.4993, 0.8519, 0.8695], ["O", 0.4002, 0.8023, 0.833], ["Zn", 0.2698, 0.0469, 0.7289], ["O", 0.0178, 0.9944, 0.6], ["Zn", 0.9331, 0.117, 0.7924], ["O", 0.3179, 0.654, 0.9617], ["O", 0.8987, 0.1741, 0.7012], ["O", 0.127, 0.1054, 0.7296], ["O", 0.2029, 0.4294, 0.8505], ["O", 0.1268, 0.6131, 0.7733], ["O", 0.8009, 0.1522, 0.6008], ["O", 0.4578, 0.0606, 0.81], ["Zn", 0.6332, 0.4831, 0.9413], ["O", 0.8349, 0.1658, 0.964], ["Zn", 0.6941, 0.9603, 0.6183], ["Al", 0.217, 0.755, 0.6966], ["O", 0.9321, 0.7287, 0.7418], ["O", 0.3456, 0.002, 0.648], ["Zn", 0.7098, 0.295, 0.8954], ["Al", 0.3541, 0.1176, 0.8833], ["O", 0.3252, 0.7458, 0.7223], ["O", 0.6587, 0.6438, 0.6441], ["O", 0.4581, 0.8477, 0.7747], ["O", 0.5208, 0.2682, 0.8907], ["O", 0.6059, 0.3906, 0.8368], ["O", 0.691, 0.9051, 0.8716], ["Zn", 0.5399, 0.5025, 0.6704], ["Zn", 0.6416, 0.1829, 0.6132], ["O", 0.9753, 0.9528, 0.8593], ["O", 0.4972, 0.6371, 0.6939], ["Al", 0.5119, 0.3838, 0.8666], ["O", 0.7322, 0.965, 0.8054], ["O", 0.828, 0.8891, 0.6963], ["O", 0.6832, 0.8121, 0.5962], ["Zn", 0.3183, 0.4872, 0.9478], ["Zn", 0.1859, 0.2449, 0.8358], ["O", 0.9869, 0.976, 0.7832], ["O", 0.223, 0.0683, 0.908], ["O", 0.3007, 0.3949, 0.9153], ["Zn", 0.0098, 0.8197, 0.6124], ["O", 0.6931, 0.3232, 0.9629], ["Zn", 0.0565, 0.5648, 0.659], ["Al", 0.5742, 0.6776, 0.6186], ["Zn", 0.149, 0.4826, 0.6135], ["Zn", 0.8719, 0.4994, 0.9471], ["Zn", 0.3465, 0.8134, 0.6237], ["O", 0.9822, 0.2424, 0.7623], ["O", 0.1672, 0.3912, 0.7044], ["Zn", 0.9887, 0.5306, 0.7983], ["O", 0.3023, 0.6537, 0.5998], ["O", 0.3392, 0.2332, 0.8578], ["Al", 0.6798, 0.162, 0.9515], ["O", 0.3578, 0.9622, 0.8739], ["O", 0.1249, 0.8804, 0.8218], ["O", 0.8551, 0.6529, 0.5979], ["Zn", 0.4856, 0.4945, 0.7512], ["Al", 0.732, 0.3678, 0.6707], ["Zn", 0.1939, 0.333, 0.6677], ["O", 0.1921, 0.8523, 0.5998], ["O", 0.0341, 0.5326, 0.9646], ["Zn", 0.3224, 0.9914, 0.9451], ["Zn", 0.4951, 0.8441, 0.9458], ["O", 0.1908, 0.3418, 0.5995], ["Zn", 0.2741, 0.2305, 0.9327], ["Zn", 0.5042, 0.9389, 0.7245], ["O", 0.5237, 0.0191, 0.965], ["O", 0.2574, 0.7177, 0.6635], ["Zn", 0.9841, 0.9262, 0.7462], ["O", 0.0632, 0.3932, 0.649], ["Zn", 0.0166, 0.9881, 0.898], ["Zn", 0.444, 0.225, 0.8196], ["Al", 0.3487, 0.3608, 0.6135], ["Zn", 0.9819, 0.3786, 0.7019], ["Zn", 0.881, 0.5929, 0.7106], ["Zn", 0.9943, 0.0314, 0.6364], ["O", 0.9841, 0.4895, 0.5992], ["O", 0.0005, 0.8532, 0.65], ["O", 0.2144, 0.9487, 0.7675], ["O", 0.0892, 0.7712, 0.8742], ["Zn", 0.5939, 0.2966, 0.7208], ["O", 0.8265, 0.5628, 0.7954], ["Zn", 0.3141, 0.6668, 0.7629], ["Al", 0.0045, 0.8163, 0.8496], ["O", 0.7291, 0.5972, 0.6938], ["Al", 0.235, 0.7809, 0.8939], ["O", 0.531, 0.5473, 0.8746], ["O", 0.4667, 0.0976, 0.7356], ["O", 0.5539, 0.2981, 0.6813], ["O", 0.8305, 0.6673, 0.8492], ["Al", 0.1791, 0.6867, 0.9479], ["O", 0.2064, 0.9061, 0.7011], ["O", 0.678, 0.9666, 0.7388], ["O", 0.26, 0.1767, 0.8058], ["Zn", 0.5503, 0.9412, 0.8101], ["O", 0.0519, 0.5987, 0.6989], ["O", 0.6871, 0.3605, 0.5985], ["O", 0.1262, 0.1299, 0.6662], ["O", 0.8085, 0.6416, 0.9619], ["Al", 0.8405, 0.5017, 0.6124], ["O", 0.8533, 0.7887, 0.9075], ["O", 0.6031, 0.4228, 0.7479], ["Zn", 0.3268, 0.0439, 0.6121], ["Zn", 0.4665, 0.7639, 0.671], ["O", 0.8011, 0.3771, 0.7037], ["O", 0.7673, 0.4817, 0.9147], ["Zn", 0.419, 0.009, 0.7718], ["Zn", 0.795, 0.0924, 0.8955], ["O", 0.9643, 0.9909, 0.9632], ["Zn", 0.8375, 0.9948, 0.8422], ["Zn", 0.9341, 0.6636, 0.9014], ["Zn", 0.1821, 0.9797, 0.667], ["O", 0.4905, 0.0085, 0.6], ["Zn", 0.8891, 0.2331, 0.638], ["Al", 0.1469, 0.0022, 0.7957], ["O", 0.9194, 0.4662, 0.8325], ["Zn", 0.8392, 0.1365, 0.7382], ["O", 0.9518, 0.1047, 0.9154]]}, "definitions": "The barrier for holes is the channel's valence edge less the insulator's, and that for electrons is the insulator's conduction edge less the channel's. By our own rule, the glass's valence edge passes over one filled level for every 20 anions, which in oxides usually puts it 0.2 to 0.7 eV under the highest, and with nitrogen can put it further. Its conduction edge passes over up to as many empty levels that are spread over fewer than ten atoms.", "run_times": ["r²SCAN and HSE06 on the channel's crystal (4 atoms): 11 s on 16 vCPUs (Intel Xeon).", "melt, quench and vibrations of the glass with PET-MAD, 6 runs (147 atoms): 2,968 to 3,508 s each on 4 vCPUs (AMD EPYC, Intel Xeon).", "r²SCAN relaxation of the glass in the DFT code, 6 runs (147 atoms): 330 to 1,006 s each on 16 vCPUs (Intel Xeon).", "levels of the glass in the DFT code, once with HSE06 and twice with dielectric-dependent PBE0, 6 runs (147 atoms): 983 to 1,627 s each on 16 vCPUs (Intel Xeon).", "melt and quench of the insulator on the channel with PET-MAD, 10 runs (324 atoms): 798 to 3,679 s each on 16 vCPUs (AMD EPYC, Intel Xeon).", "r²SCAN relaxation of the stack in the DFT code, 10 runs (414 atoms): 394 to 1,467 s each on 16 vCPUs (Intel Xeon)."]}